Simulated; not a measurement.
{"material": "amorphous SiO₂/largely crystalline HfO₂ with an oxide layer of Nd, at 3.6×10¹⁴ cations/cm²", "family": "thinner and thicker dipole layers between amorphous silica and largely crystalline hafnia", "design": {"dopant": "Nd", "codopant": null, "share": 50, "cations": 4}, "added_cations_1e14_per_cm2": {"Nd": 3.63}, "method": "Learned potentials made this structure. NEP89 quenched the two films, and PET-MAD relaxed them, and then, with every mass set to 25 u, melted the middle of the stack at 5000 K, held it at 3200 K for 4.5 ps, cooled it to 1400 K in 9 ps and then to 100 K, and relaxed it. r²SCAN in our DFT code at 500 eV (PAW, Γ point, dipole correction) then relaxed it for up to 12 steps, towards 0.12 eV/Å. Atoms tagged 0 stayed where the potentials put them, and those tagged 2 moved as one body. The undoped stacks' and crystalline oxides' values were calculated beforehand in our DFT code, with the same PAW files. A threshold shift is the vacuum step of a blank, which is the same stack with a layer of HfO₂, less this stack's. The learned potential is poor for open 4f shells, so it melted La in place of Nd, and only the DFT relaxation tells the two apart. There Nd is trivalent, with its 4f electrons held in the core, so their levels are left out of the gap. The blank's layer has as many cations as this one. What HSE06 adds to the blank is taken from a blank with eight. No cell was tested for whether bonds still join the silica to the hafnia.", "check_against_measurements": "At this dose the method failed its check. With La, Al and Y, mean shifts from the blank were 0.165 V off, where predicting no shift gives 0.166, though the three came out in the measured order. From the stack with no layer, which wasn't the check's zero, they were 0.05 V off. The measured values were interpolated or scaled from other doses, and the other elements and quantities are unchecked at this one. No measured shift was compared for Nd.", "limits": "There is no silicon channel, gate metal or fixed charge, and the layer was put at the interface by hand. The potentials have no explicit long-range electrostatics. PET-MAD's energies favour large dipoles more than r²SCAN's do, so it probably exaggerates differences between layers. The slab's free faces can set its gap. The melt's height is fixed by an assumed volume for each oxide, which the added thickness mostly repeats.", "note": "This is one small glass. Its step scatters from glass to glass by 0.6 to 1.2 V, depending on the layer, so only the mean of many is a prediction. A state's shares are as our DFT code divides it among the atoms, and another division would give other shares.", "caution": "Some of these results are doubtful; see the notes after them.", "zero_of_the_shifts": "The blank only adds HfO₂ to HfO₂, which should shift nothing, yet its vacuum step lies 0.21 ± 0.05 V from that of the stack with no layer, for an unknown cause. So the zero of these shifts is unsure by about that much, and those from the blank were mostly more negative than the measured ones.", "threshold_shift_of_all_cells_V": {"mean": -0.3, "standard_error": 0.073, "cells": 127, "mean_from_the_stack_with_no_layer": -0.086}, "r2SCAN": {"vacuum_step_hafnia_less_silica_eV": -1.492, "slab_gap_eV": 3.957, "highest_filled_state_shares": {"Si": 0.03, "O": 0.95, "Hf": 0.0, "Nd": 0.02}, "lowest_empty_state_shares": {"Si": 0.0, "O": 0.39, "Hf": 0.61, "Nd": 0.0}, "threshold_shift_V": -0.315, "largest_force_left_eV_per_angstrom": 0.06, "dopants": {"Nd": {"effective_coordination_number": 5.16, "oxygen_bond_angstrom": 2.367, "share_of_its_oxygens_on_Si": 0.37, "share_of_its_oxygens_on_Hf": 0.74}}, "Si_O_Si_bridges": 44, "oxygens_on_one_Si": 8, "O_O_bonds": 0}, "structure_from_the_learned_potentials": {"cell_angstrom": [10.5, 10.5, 28.0], "elements": "Si O O Si O O Si O O O O O O O O O O O Si Si O Si O O O O Si Si O O Si O O Si Si O Si O Si Si O O O O Si Si O O O O O O O Si Si O O O Si Si Si O O Si O O O Si O O O Si O Hf Hf O Hf O O O Hf O O Hf O O O O O O Hf Hf Hf O O O O Hf O Hf Hf O O Hf Hf O O Hf O Hf Hf O Hf O Hf O Hf O O O O O Hf O O Hf O O O Hf O O O O O O O O O O O Hf O Hf O Nd O O O Nd O O Nd Nd", "tags": "1101100101110010011011110110010001000101000001111001001000110110100010101112221221122122211212112222111212211222211211112211221211212112212211121111111111", "positions_angstrom": [[2.851, 9.486, 11.011], [3.534, 6.848, 9.65], [6.627, 9.704, 5.412], [9.53, 1.641, 11.887], [9.73, 7.29, 15.102], [6.718, 4.893, 7.605], [4.509, 2.993, 8.318], [5.898, 2.89, 9.131], [7.6, 8.615, 7.703], [9.802, 2.346, 10.45], [5.253, 6.11, 11.497], [6.983, 9.941, 10.074], [5.556, 5.339, 5.268], [1.045, 4.351, 5.929], [3.968, 9.796, 9.882], [8.348, 3.036, 8.269], [1.243, 9.675, 5.542], [7.31, 4.78, 10.186], [1.0, 5.943, 11.21], [0.204, 8.68, 6.319], [3.409, 8.191, 11.822], [7.188, 10.4, 11.66], [2.79, 0.207, 12.061], [0.731, 6.982, 9.972], [4.457, 6.346, 7.388], [8.856, 2.407, 13.14], [3.789, 6.71, 11.235], [7.862, 9.688, 6.488], [9.864, 2.401, 6.232], [0.636, 4.52, 10.543], [4.021, 10.445, 8.428], [7.293, 3.114, 5.82], [2.915, 6.08, 5.295], [0.662, 3.064, 9.875], [3.371, 5.82, 8.45], [4.822, 3.277, 6.739], [7.117, 3.914, 8.849], [0.513, 1.412, 12.608], [1.555, 5.878, 6.184], [6.832, 6.141, 10.978], [3.652, 4.265, 8.868], [3.831, 10.454, 5.308], [1.917, 5.953, 7.766], [3.85, 1.557, 8.518], [6.113, 4.17, 6.267], [2.039, 1.629, 11.993], [6.9, 7.318, 9.848], [7.794, 6.367, 12.208], [6.477, 1.223, 12.205], [1.891, 1.73, 6.161], [5.171, 9.845, 7.446], [2.813, 2.747, 12.838], [8.015, 0.734, 6.977], [0.844, 2.901, 6.665], [3.064, 2.45, 14.428], [9.223, 9.119, 5.81], [2.683, 10.059, 7.592], [0.941, 3.118, 8.279], [0.293, 8.466, 9.493], [7.652, 8.644, 9.344], [2.395, 0.167, 6.106], [2.57, 5.765, 11.754], [7.042, 9.177, 12.688], [8.362, 2.306, 6.798], [1.34, 9.39, 10.36], [4.749, 7.971, 5.389], [0.517, 7.113, 5.927], [4.431, 6.442, 5.774], [9.217, 8.585, 9.919], [0.293, 8.938, 7.926], [1.869, 2.157, 10.482], [5.069, 9.499, 5.847], [10.279, 0.378, 19.062], [6.2, 2.152, 18.577], [9.23, 0.172, 17.25], [3.738, 9.128, 20.912], [4.856, 7.38, 21.201], [6.22, 0.377, 22.674], [8.039, 5.901, 17.484], [3.737, 5.634, 20.913], [4.853, 0.379, 21.199], [8.861, 0.189, 11.696], [10.321, 2.079, 17.04], [7.519, 9.122, 22.302], [3.738, 2.131, 20.911], [7.591, 3.66, 18.555], [8.988, 5.626, 20.913], [6.265, 2.123, 20.715], [8.663, 0.373, 22.724], [2.634, 5.784, 16.958], [9.128, 4.026, 17.277], [2.27, 9.127, 22.306], [1.304, 5.62, 18.633], [3.414, 3.881, 22.725], [8.924, 0.523, 15.289], [5.454, 7.372, 19.045], [8.663, 3.871, 22.723], [4.853, 3.882, 21.199], [8.668, 7.375, 22.73], [7.516, 2.122, 22.3], [1.348, 9.048, 18.593], [5.335, 2.519, 16.865], [2.569, 8.669, 16.862], [2.268, 2.129, 22.301], [3.912, 7.326, 17.53], [0.972, 3.88, 22.675], [8.99, 9.122, 20.912], [9.417, 7.374, 17.031], [10.411, 7.337, 18.97], [10.107, 7.374, 21.204], [10.103, 3.874, 21.2], [1.019, 9.118, 20.722], [7.518, 5.624, 22.302], [2.682, 2.256, 17.172], [6.356, 9.313, 18.544], [3.42, 7.382, 22.732], [1.269, 2.107, 18.589], [8.053, 8.78, 17.608], [7.447, 0.66, 18.053], [5.18, 8.943, 17.015], [6.266, 9.121, 20.718], [6.226, 7.375, 22.675], [3.762, 3.944, 17.175], [5.15, 5.645, 17.095], [6.222, 3.878, 22.673], [2.268, 5.63, 22.305], [5.06, 3.911, 19.07], [1.015, 2.123, 20.717], [0.299, 3.987, 14.676], [10.232, 2.144, 14.778], [6.266, 5.625, 20.717], [3.277, 3.904, 15.141], [1.016, 5.623, 20.719], [10.359, 3.882, 19.03], [0.051, 5.546, 16.991], [3.414, 0.381, 22.724], [8.987, 2.122, 20.909], [2.284, 0.285, 18.631], [0.976, 7.374, 22.68], [0.972, 0.379, 22.674], [5.115, 0.4, 19.049], [6.425, 5.453, 18.599], [4.367, 1.49, 14.61], [10.104, 0.374, 21.2], [1.753, 1.551, 14.903], [3.598, 0.268, 16.548], [2.4, 3.96, 18.815], [2.565, 7.334, 19.044], [0.04, 9.162, 17.035], [8.985, 8.025, 12.994], [0.263, 6.436, 12.537], [8.38, 3.151, 15.688], [1.29, 5.809, 14.724], [6.805, 1.788, 14.381]]}, "structure_after_r2SCAN": {"cell_angstrom": [10.5, 10.5, 28.0], "elements": "Si O O Si O O Si O O O O O O O O O O O Si Si O Si O O O O Si Si O O Si O O Si Si O Si O Si Si O O O O Si Si O O O O O O O Si Si O O O Si Si Si O O Si O O O Si O O O Si O Hf Hf O Hf O O O Hf O O Hf O O O O O O Hf Hf Hf O O O O Hf O Hf Hf O O Hf Hf O O Hf O Hf Hf O Hf O Hf O Hf O O O O O Hf O O Hf O O O Hf O O O O O O O O O O O Hf O Hf O Nd O O O Nd O O Nd Nd", "tags": "1101100101110010011011110110010001000101000001111001001000110110100010101112221221122122211212112222111212211222211211112211221211212112212211121111111111", "positions_angstrom": [[2.868, 9.472, 11.01], [3.538, 6.851, 9.65], [6.627, 9.704, 5.412], [9.554, 1.664, 11.832], [9.997, 7.585, 14.883], [6.718, 4.893, 7.605], [4.509, 2.993, 8.318], [5.896, 2.898, 9.132], [7.6, 8.615, 7.703], [9.811, 2.286, 10.362], [5.268, 6.094, 11.494], [7.06, 9.986, 10.047], [5.556, 5.339, 5.268], [1.045, 4.351, 5.929], [3.976, 9.788, 9.879], [8.348, 3.036, 8.269], [1.243, 9.675, 5.542], [7.318, 4.785, 10.179], [1.029, 5.898, 11.172], [0.204, 8.68, 6.319], [3.432, 8.181, 11.829], [7.247, 10.396, 11.658], [2.776, 0.192, 12.059], [0.732, 6.924, 9.932], [4.457, 6.346, 7.388], [8.918, 2.583, 12.999], [3.811, 6.704, 11.229], [7.862, 9.688, 6.488], [9.864, 2.401, 6.232], [0.672, 4.45, 10.574], [4.021, 10.445, 8.428], [7.293, 3.114, 5.82], [2.915, 6.08, 5.295], [0.683, 3.014, 9.854], [3.371, 5.82, 8.45], [4.822, 3.277, 6.739], [7.117, 3.914, 8.849], [0.55, 1.515, 12.56], [1.555, 5.878, 6.184], [6.853, 6.136, 10.99], [3.652, 4.265, 8.868], [3.831, 10.454, 5.308], [1.917, 5.953, 7.766], [3.85, 1.557, 8.518], [6.113, 4.17, 6.267], [2.088, 1.645, 11.941], [6.92, 7.333, 9.88], [7.807, 6.297, 12.236], [6.571, 1.223, 12.205], [1.891, 1.73, 6.161], [5.171, 9.845, 7.446], [2.907, 2.82, 12.659], [8.015, 0.734, 6.977], [0.844, 2.901, 6.665], [3.158, 2.669, 14.28], [9.223, 9.119, 5.81], [2.683, 10.059, 7.592], [0.941, 3.118, 8.279], [0.311, 8.427, 9.48], [7.671, 8.651, 9.348], [2.395, 0.167, 6.106], [2.593, 5.756, 11.744], [7.089, 9.11, 12.585], [8.362, 2.306, 6.798], [1.361, 9.328, 10.362], [4.749, 7.971, 5.389], [0.517, 7.113, 5.927], [4.431, 6.442, 5.774], [9.241, 8.546, 9.938], [0.293, 8.938, 7.926], [1.886, 2.075, 10.405], [5.069, 9.499, 5.847], [10.599, 0.686, 18.841], [6.552, 2.519, 18.325], [9.488, 0.455, 17.092], [4.063, 9.468, 20.658], [5.18, 7.72, 20.947], [6.545, 0.717, 22.42], [8.339, 6.218, 17.18], [4.061, 5.974, 20.659], [5.178, 0.719, 20.945], [8.933, 0.181, 11.745], [10.502, 2.342, 16.859], [7.844, 9.463, 22.048], [4.063, 2.471, 20.657], [7.909, 4.01, 18.274], [9.313, 5.966, 20.659], [6.589, 2.463, 20.461], [8.988, 0.713, 22.47], [2.935, 6.149, 16.641], [9.462, 4.348, 16.904], [2.595, 9.467, 22.052], [1.632, 5.984, 18.398], [3.739, 4.221, 22.471], [9.051, 0.783, 15.154], [5.74, 7.699, 18.784], [8.988, 4.212, 22.469], [5.178, 4.222, 20.945], [8.993, 7.715, 22.476], [7.84, 2.462, 22.046], [1.66, 9.398, 18.343], [5.594, 2.789, 16.624], [2.908, 9.08, 16.671], [2.592, 2.469, 22.047], [4.228, 7.677, 17.248], [1.296, 4.22, 22.421], [9.315, 9.463, 20.658], [9.712, 7.708, 16.823], [10.724, 7.694, 18.756], [10.432, 7.715, 20.95], [10.428, 4.214, 20.946], [1.344, 9.458, 20.468], [7.843, 5.964, 22.048], [2.908, 2.613, 16.912], [6.652, 9.641, 18.322], [3.744, 7.722, 22.478], [1.522, 2.458, 18.332], [8.35, 9.092, 17.431], [7.756, 0.953, 17.965], [5.527, 9.29, 16.759], [6.591, 9.461, 20.464], [6.551, 7.715, 22.421], [4.023, 4.279, 16.906], [5.449, 5.949, 16.836], [6.546, 4.218, 22.419], [2.592, 5.97, 22.051], [5.372, 4.238, 18.809], [1.339, 2.463, 20.463], [0.166, 4.26, 14.948], [10.308, 2.347, 14.62], [6.59, 5.965, 20.463], [3.344, 4.19, 14.879], [1.341, 5.963, 20.465], [10.674, 4.235, 18.738], [0.386, 5.972, 16.788], [3.739, 0.721, 22.47], [9.312, 2.462, 20.655], [2.572, 0.655, 18.434], [1.301, 7.714, 22.426], [1.297, 0.719, 22.421], [5.382, 0.746, 18.771], [6.743, 5.774, 18.322], [4.47, 1.744, 14.51], [10.429, 0.714, 20.946], [1.81, 1.864, 14.749], [3.989, 0.636, 16.552], [2.732, 4.331, 18.552], [2.896, 7.666, 18.778], [0.335, 9.482, 16.799], [9.032, 7.999, 12.844], [0.301, 6.409, 12.496], [8.396, 3.319, 15.593], [1.407, 5.982, 14.601], [6.908, 2.085, 14.298]]}, "notes_on_the_results": {"known_limit": "Where our DFT code holds a lanthanide's 4f shell in the core, it uses pslibrary's PAW files with an added f projector. That projector was set by agreement with VASP, so a repeat in VASP isn't wholly independent. "}, "run_times": ["melt and quench of 2 cells with the learned potential PET-MAD, 64 runs (154 atoms): 2,499 to 5,071 s each on 4 vCPUs (AMD EPYC, Intel Xeon).", "r²SCAN relaxation in our DFT code, 127 runs (154 atoms): 107 to 627 s each on 16 vCPUs (AMD EPYC, Intel Xeon).", "HSE06 single point in our DFT code, 4 runs (154 atoms): 523 to 857 s each on 16 vCPUs (AMD EPYC, Intel Xeon)."]}